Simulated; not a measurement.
{"formula": "Tl4LaY3Te8", "space_group": "R-3m", "property": "orbital make-up of the electronic states", "method": {"name": "r²SCAN+rVV10, with Löwdin's projections of the states", "program": "our DFT code", "known_error": "In our tests on 61 crystals, our DFT code and VASP agreed within 0.05 eV on a centre and 1 point on a share nine times in ten, but another choice of orbitals often changes a share by 10 to 60% of itself, and typically moves a centre by 0.1 eV, or by 0.3 for an early metal's d and 0.7 for a metal's p."}, "notes": ["Our DFT code projects the states on free atoms' orbitals, made orthogonal by Löwdin's method, and our own script averages over energy, so counts and shares are approximate.", "A shell's centre is the mean energy of the middle 80% of its filled states, over all its element's atoms, and its marks are the means around their 10% and 90% points. Its count includes its share of the bonds, so a formally empty shell has one too.", "Energies are from the valence-band top, and states are counted down to −12 eV, or −17 for Tl 6s, Tl 6p, La 5d, Y 4d, Te 5s and Te 5p. A shell may have gaps between its marks, so its centre is a mean and needn't be a level. Weight in a distant band can pull a mark far out, and the centre too.", "The shares of the highest filled and the lowest empty state are means over any states that are degenerate with them. Those within 0.3 eV can differ, since a flatter band nearby can outweigh that state.", "The rest of the states lies in shells that aren't named, such as most elements' outer s, or in no orbital, as between the atoms. Most metals' empty p shells aren't projected on, so their neighbours' counts and shares take in part of that weight.", "The d shells of La and Y are wide enough to take in part of the neighbours' states, so their weight in the filled states can be too high.", "The f shell of La is empty in the free atom, so its count is mixed in from other states, and its weight in the filled states depends much on the projection.", "These states are calculated without spin–orbit coupling, which would split Te 5p and Tl 6p.", "The remaining notes are on the crystal's structure and ground state.", "Without spin–orbit coupling, a narrow gap in r²SCAN+rVV10 of a compound of Sb, Te, Hg or Tl can be too wide as well as too narrow.", "With spin–orbit coupling a gap in r²SCAN+rVV10 is usually too narrow, so it needn't be nearer the real one than the gap without."], "structure": {"cell": {"a": 8.939, "c": 24.228}, "sites": [["Tl", "3a", 0, 0, 0], ["Tl", "9e", 0.5, 0, 0], ["La", "3b", 0, 0, 0.5], ["Y", "9d", 0.5, 0, 0.5], ["Te", "6c", 0, 0, 0.2382], ["Te", "18h", 0.1616, 0.8384, 0.0936]], "relaxed_in": "r²SCAN+rVV10", "starting_structure": "a calculated one from the Alexandria database"}, "values": {"filled_shells": {"Tl 6s": {"electrons_per_atom": 1.9, "centre_eV": -5.32, "lower_mark_eV": -6.4, "upper_mark_eV": -1.7}, "Tl 6p": {"electrons_per_atom": 1.0, "centre_eV": null, "lower_mark_eV": null, "upper_mark_eV": -2.1}, "La 5d": {"electrons_per_atom": 1.9, "centre_eV": null, "lower_mark_eV": null, "upper_mark_eV": -1.6}, "La 4f": {"electrons_per_atom": 0.2, "centre_eV": -1.82, "lower_mark_eV": -4.4, "upper_mark_eV": -1.0}, "Y 4d": {"electrons_per_atom": 1.8, "centre_eV": null, "lower_mark_eV": null, "upper_mark_eV": -1.7}, "Te 5s": {"electrons_per_atom": 1.7, "centre_eV": -11.1, "lower_mark_eV": -11.8, "upper_mark_eV": -9.9}, "Te 5p": {"electrons_per_atom": 4.5, "centre_eV": -2.59, "lower_mark_eV": -4.3, "upper_mark_eV": -1.5}}, "shares_within_0.3_eV_of_the_valence_band_top_percent": {"Te 5p": 69, "Tl 6s": 22, "La 4f": 3, "Tl 6p": 2, "Y 4d": 1, "Te 5s": 1, "La 5d": 1, "the rest": 1}, "shares_within_0.3_eV_of_the_conduction_band_bottom_percent": {"Y 4d": 59, "La 5d": 20, "Te 5p": 9, "Tl 6p": 2, "La 4f": 1, "Te 5s": 1, "the rest": 9}, "shares_of_the_highest_filled_state_percent": {"Te 5p": 71, "Tl 6s": 23, "La 4f": 4, "Te 5s": 1, "the rest": 1}, "shares_of_the_lowest_empty_state_percent": {"Y 4d": 61, "La 5d": 19, "Te 5p": 9, "Te 5s": 1, "the rest": 9}}, "ground_state": {"method": "r²SCAN+rVV10", "program": "our DFT code", "energy_above_hull_meV_per_atom": 5, "magnetic_order": "none"}, "notes_on_the_results": {"notes": ["Part of Tl 6p lies far down, among the s bands, which pull its lower mark down to −11.2 eV, and can pull its centre too, which comes out at −4.52 eV, so neither is given as a value.", "Part of La 5d lies far down, among the s bands, which pull its lower mark down to −9.8 eV, and can pull its centre too, which comes out at −3.24 eV, so neither is given as a value.", "Part of Y 4d lies far down, among the s bands, which pull its lower mark down to −9.4 eV, and can pull its centre too, which comes out at −3.11 eV, so neither is given as a value."]}, "run_times": {"this_property": ["Our DFT code, r²SCAN+rVV10 single point with density of states (16 atoms, 4×4×4 k-mesh, 8×8×8 k-mesh for the density of states): 68 s on 16 vCPUs (Intel Xeon)."]}}